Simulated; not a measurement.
{"material": "amorphous SiO₂/largely crystalline HfO₂ with an oxide layer of 75% In and 25% Ti", "family": "dipole layers between amorphous silica and largely crystalline hafnia", "design": {"dopant": "In", "codopant": "Ti", "share": 25}, "added_cations_1e14_per_cm2": {"In": 5.44, "Ti": 1.81}, "method": "Learned potentials made this structure. NEP89 quenched the two films, and PET-MAD relaxed them, and then, with every mass set to 25 u, melted the middle of the stack at 5000 K, held it at 3200 K for 4.5 ps, cooled it to 1400 K in 9 ps and then to 100 K, and relaxed it. r²SCAN at 500 eV (PAW, Γ point, dipole correction) then relaxed it for up to 12 steps, towards 0.12 eV/Å. Atoms tagged 0 stayed where the potentials put them, and those tagged 2 moved as one body. The undoped stacks' and crystalline oxides' values were calculated beforehand in the DFT code, with the same PAW files. A threshold shift is the vacuum step of a blank, which is the same stack with a layer of HfO₂, less this stack's.", "check_against_measurements": "This method missed its check: for six elements, differences between mean shifts were 0.32 V off, where 0.25 was allowed and predicting no change gives 0.44. That supports a large change's direction, and not its size. The other quantities are unchecked. No measured shift was compared for In. Measured with Ti alone, in other stacks: about +0.25 V for 1 nm of its oxide (Maeng et al., Applied Physics Letters 96, 082905, 2010).", "limits": "There is no silicon channel, gate metal or fixed charge, and the layer was put at the interface by hand. The potentials have no explicit long-range electrostatics. PET-MAD's energies favour large dipoles more than r²SCAN's do, so it probably exaggerates differences between layers. The slab's free faces can set its gap. The melt's height is fixed by an assumed volume for each oxide, which the added thickness mostly repeats.", "note": "This is one small glass. Its step scatters from glass to glass by 0.6 to 1.2 V, depending on the layer, so only the mean of many is a prediction. A state's shares are as the DFT code divides it among the atoms, and another division would give other shares.", "zero_of_the_shifts": "The blank only adds HfO₂ to HfO₂, which should shift nothing, yet its vacuum step lies 0.26 ± 0.05 V from that of the stack with no layer, for an unknown cause. So the zero of these shifts is unsure by about that much, and those from the blank were mostly more negative than the measured ones. This layer's mean shift is negative from the blank and positive from the stack with no layer, so the calculation doesn't show which way it moves a threshold.", "threshold_shift_of_all_cells_V": {"mean": -0.043, "standard_error": 0.065, "cells": 127, "mean_from_the_stack_with_no_layer": 0.22}, "r2SCAN": {"vacuum_step_hafnia_less_silica_eV": -2.226, "slab_gap_eV": 3.036, "highest_filled_state_shares": {"O": 0.95, "Si": 0.04, "Hf": 0.0, "In": 0.01, "Ti": 0.0}, "lowest_empty_state_shares": {"O": 0.21, "Si": 0.0, "Hf": 0.03, "In": 0.04, "Ti": 0.71}, "threshold_shift_V": 0.449, "largest_force_left_eV_per_angstrom": 0.054, "dopants": {"In": {"effective_coordination_number": 4.96, "oxygen_bond_angstrom": 2.13, "share_of_its_oxygens_on_Si": 0.52, "share_of_its_oxygens_on_Hf": 0.59}, "Ti": {"effective_coordination_number": 3.87, "oxygen_bond_angstrom": 1.827, "share_of_its_oxygens_on_Si": 0.62, "share_of_its_oxygens_on_Hf": 0.25}}, "Si_O_Si_bridges": 38, "oxygens_on_one_Si": 20, "O_O_bonds": 0}, "structure_from_the_learned_potentials": {"cell_angstrom": [10.5, 10.5, 30.0], "elements": "O O Si O Si Si Si O O O O Si O O O O O O O Si O Si O Si O Si Si O O Si O Si O O O O O Si O O Si O Si Si O O Si O O O O Si Si O O O Si O Si O O O O O O O O Si O Si Si O O O O O Hf O O Hf Hf Hf O O Hf O O O O O Hf O O Hf Hf Hf Hf O O O O O Hf O Hf O O O Hf O O O O O O O Hf Hf Hf Hf Hf O Hf Hf O O O O O O Hf O O Hf O O O Hf O O Hf O O O In O O O O O In O O O In O In Ti In O In O Ti O O", "tags": "101011100100100101101010100100100100001110111010000001001110011101100010112121111111211222211212121111211221211222221111112121111111211112211111111111111111111111111", "positions_angstrom": [[3.442, 1.204, 10.254], [4.858, 1.587, 7.931], [5.061, 6.958, 9.8], [4.294, 5.002, 7.009], [1.277, 2.973, 16.023], [9.906, 2.496, 13.595], [1.986, 9.432, 13.564], [9.667, 4.363, 6.413], [8.791, 8.791, 8.557], [0.843, 4.477, 15.957], [9.619, 6.216, 8.077], [8.195, 3.984, 7.034], [4.408, 6.304, 11.073], [8.882, 0.385, 5.462], [7.023, 5.058, 6.678], [10.472, 3.704, 10.387], [2.601, 3.229, 6.198], [4.27, 1.889, 12.674], [8.151, 2.512, 10.961], [2.325, 1.642, 6.298], [0.656, 3.246, 12.948], [7.65, 1.052, 6.308], [9.447, 10.159, 16.076], [9.894, 7.629, 8.813], [4.666, 9.933, 11.738], [5.708, 5.776, 7.266], [1.197, 8.036, 6.537], [2.488, 4.126, 11.493], [0.794, 8.129, 8.135], [0.125, 5.529, 6.983], [6.104, 8.187, 10.202], [8.999, 10.402, 8.562], [2.305, 1.253, 7.901], [2.314, 0.07, 12.466], [0.942, 1.291, 5.556], [7.701, 0.554, 7.86], [5.988, 5.991, 8.854], [3.509, 1.893, 8.808], [7.271, 5.889, 14.632], [0.278, 5.683, 12.154], [5.791, 0.692, 15.686], [0.524, 9.231, 5.685], [7.468, 7.218, 13.76], [3.668, 0.726, 11.795], [2.561, 2.495, 15.171], [8.339, 3.732, 8.631], [0.936, 4.183, 11.621], [3.242, 3.494, 8.818], [4.696, 9.592, 7.374], [5.389, 7.23, 6.604], [7.774, 2.646, 6.255], [4.857, 0.524, 6.673], [4.173, 8.086, 7.282], [8.454, 5.167, 10.858], [3.883, 7.493, 8.776], [3.593, 0.827, 5.689], [8.835, 3.748, 10.162], [3.865, 9.685, 17.695], [9.391, 6.334, 11.469], [1.544, 5.079, 7.643], [6.196, 0.616, 5.774], [9.553, 1.174, 12.721], [0.577, 8.64, 13.354], [9.972, 7.368, 10.391], [0.556, 6.672, 5.916], [9.336, 0.418, 10.059], [8.595, 3.395, 13.764], [10.387, 0.167, 6.042], [2.803, 8.039, 6.421], [2.924, 4.26, 7.413], [8.602, 0.993, 11.389], [10.269, 0.291, 7.652], [5.061, 2.79, 21.291], [5.701, 1.109, 19.253], [6.119, 4.534, 22.714], [8.467, 1.0, 21.751], [1.844, 6.28, 23.691], [5.083, 6.184, 21.144], [8.342, 1.539, 18.051], [1.898, 2.766, 19.617], [5.671, 6.373, 18.876], [8.977, 0.879, 19.796], [7.507, 6.256, 20.064], [8.479, 8.045, 21.71], [9.529, 1.032, 23.469], [0.403, 1.387, 20.001], [1.305, 10.035, 17.765], [6.117, 1.034, 22.721], [8.315, 2.781, 23.816], [3.174, 8.032, 23.652], [7.007, 6.286, 22.096], [6.053, 7.614, 12.971], [9.662, 7.961, 17.558], [1.844, 9.778, 23.694], [4.14, 8.036, 21.728], [7.008, 2.783, 22.096], [6.426, 2.652, 18.215], [8.313, 6.276, 23.811], [0.406, 4.143, 19.974], [5.053, 9.836, 21.276], [7.496, 9.767, 20.025], [4.583, 10.478, 14.959], [9.531, 4.532, 23.456], [2.099, 8.045, 19.68], [6.879, 3.965, 14.602], [3.17, 1.03, 23.642], [0.093, 2.774, 22.753], [2.558, 9.735, 21.759], [7.008, 9.784, 22.099], [8.491, 4.618, 21.777], [2.627, 6.343, 21.796], [8.313, 9.778, 23.822], [0.092, 6.279, 22.755], [0.091, 9.778, 22.764], [6.117, 8.034, 22.723], [0.804, 4.527, 24.529], [4.074, 4.479, 21.795], [4.074, 1.07, 21.772], [5.609, 9.728, 18.738], [8.968, 4.671, 19.74], [1.102, 6.814, 14.016], [1.448, 7.647, 16.042], [9.53, 8.032, 23.465], [8.73, 8.003, 19.559], [3.172, 4.534, 23.641], [3.003, 4.498, 19.959], [2.971, 1.024, 19.894], [4.76, 8.055, 19.65], [10.03, 9.561, 19.82], [7.831, 2.875, 20.075], [1.506, 6.034, 20.016], [9.935, 6.499, 15.01], [0.804, 1.032, 24.538], [1.543, 9.991, 19.843], [7.288, 3.383, 16.446], [2.945, 8.102, 13.656], [10.052, 6.532, 19.98], [1.843, 2.779, 23.689], [0.803, 8.026, 24.536], [5.148, 4.474, 13.765], [10.452, 6.048, 16.862], [5.798, 4.38, 18.809], [6.538, 10.211, 16.839], [2.567, 2.761, 21.794], [8.579, 1.554, 16.04], [7.004, 7.96, 18.234], [7.73, 8.564, 14.545], [1.615, 2.42, 17.537], [9.026, 5.059, 17.83], [8.548, 7.117, 12.556], [2.98, 7.723, 17.588], [7.436, 10.438, 11.733], [6.939, 1.391, 14.769], [1.734, 10.142, 15.078], [4.283, 6.436, 13.086], [5.105, 1.84, 16.704], [3.293, 3.505, 13.377], [0.523, 9.315, 16.356], [7.947, 8.653, 16.476], [10.434, 2.165, 15.187], [3.169, 0.706, 16.326], [1.638, 6.049, 18.062], [6.193, 9.106, 11.722], [4.624, 6.598, 17.275], [2.614, 5.495, 13.9]]}, "structure_after_r2SCAN": {"cell_angstrom": [10.5, 10.5, 30.0], "elements": "O O Si O Si Si Si O O O O Si O O O O O O O Si O Si O Si O Si Si O O Si O Si O O O O O Si O O Si O Si Si O O Si O O O O Si Si O O O Si O Si O O O O O O O O Si O Si Si O O O O O Hf O O Hf Hf Hf O O Hf O O O O O Hf O O Hf Hf Hf Hf O O O O O Hf O Hf O O O Hf O O O O O O O Hf Hf Hf Hf Hf O Hf Hf O O O O O O Hf O O Hf O O O Hf O O Hf O O O In O O O O O In O O O In O In Ti In O In O Ti O O", "tags": "101011100100100101101010100100100100001110111010000001001110011101100010112121111111211222211212121111211221211222221111112121111111211112211111111111111111111111111", "positions_angstrom": [[3.431, 1.228, 10.258], [4.858, 1.587, 7.931], [5.051, 6.954, 9.798], [4.294, 5.002, 7.009], [1.099, 3.071, 16.013], [9.791, 2.547, 13.58], [1.847, 9.522, 13.527], [9.667, 4.363, 6.413], [8.791, 8.791, 8.557], [0.625, 4.563, 16.015], [9.619, 6.216, 8.077], [8.195, 3.984, 7.034], [4.399, 6.294, 11.07], [8.882, 0.385, 5.462], [7.023, 5.058, 6.678], [10.386, 3.754, 10.41], [2.601, 3.229, 6.198], [4.144, 1.958, 12.697], [8.07, 2.531, 10.95], [2.325, 1.642, 6.298], [0.55, 3.307, 12.963], [7.65, 1.052, 6.308], [9.238, 10.28, 16.037], [9.894, 7.629, 8.813], [4.574, 9.974, 11.779], [5.708, 5.776, 7.266], [1.197, 8.036, 6.537], [2.374, 4.236, 11.497], [0.794, 8.129, 8.135], [0.125, 5.529, 6.983], [6.053, 8.212, 10.217], [8.999, 10.402, 8.562], [2.305, 1.253, 7.901], [2.202, 0.148, 12.431], [0.942, 1.291, 5.556], [7.701, 0.554, 7.86], [5.988, 5.991, 8.854], [3.509, 1.893, 8.808], [7.152, 5.937, 14.584], [0.124, 5.726, 12.191], [5.583, 0.822, 15.645], [0.524, 9.231, 5.685], [7.346, 7.272, 13.727], [3.59, 0.779, 11.808], [2.395, 2.625, 15.164], [8.339, 3.732, 8.631], [0.824, 4.254, 11.643], [3.242, 3.494, 8.818], [4.696, 9.592, 7.374], [5.389, 7.23, 6.604], [7.774, 2.646, 6.255], [4.857, 0.524, 6.673], [4.173, 8.086, 7.282], [8.339, 5.192, 10.854], [3.883, 7.493, 8.776], [3.593, 0.827, 5.689], [8.758, 3.775, 10.169], [3.655, 9.817, 17.675], [9.267, 6.371, 11.449], [1.544, 5.079, 7.643], [6.196, 0.616, 5.774], [9.476, 1.213, 12.715], [0.438, 8.732, 13.299], [9.934, 7.368, 10.392], [0.556, 6.672, 5.916], [9.302, 0.428, 10.068], [8.473, 3.437, 13.742], [10.387, 0.167, 6.042], [2.803, 8.039, 6.421], [2.924, 4.26, 7.413], [8.536, 1.017, 11.371], [10.269, 0.291, 7.652], [4.834, 2.932, 21.259], [5.499, 1.246, 19.211], [5.889, 4.676, 22.673], [8.236, 1.139, 21.714], [1.614, 6.423, 23.65], [4.85, 6.325, 21.11], [8.148, 1.66, 18.02], [1.678, 2.893, 19.592], [5.462, 6.508, 18.829], [8.766, 1.001, 19.765], [7.282, 6.405, 20.036], [8.259, 8.19, 21.672], [9.299, 1.174, 23.428], [0.186, 1.516, 19.983], [1.096, 10.136, 17.719], [5.887, 1.176, 22.68], [8.085, 2.924, 23.774], [2.944, 8.174, 23.611], [6.777, 6.429, 22.055], [5.913, 7.684, 12.986], [9.448, 8.083, 17.525], [1.614, 9.92, 23.653], [3.903, 8.181, 21.676], [6.778, 2.925, 22.055], [6.226, 2.784, 18.169], [8.083, 6.418, 23.77], [0.178, 4.274, 19.904], [4.824, 9.977, 21.245], [7.273, 9.893, 19.983], [4.372, 10.59, 14.944], [9.301, 4.674, 23.415], [1.913, 8.179, 19.685], [6.73, 4.015, 14.545], [2.94, 1.172, 23.601], [-0.137, 2.916, 22.711], [2.327, 9.882, 21.726], [6.778, 9.926, 22.058], [8.258, 4.756, 21.739], [2.395, 6.476, 21.766], [8.083, 9.92, 23.781], [-0.138, 6.422, 22.714], [-0.139, 9.92, 22.723], [5.887, 8.176, 22.682], [0.574, 4.669, 24.488], [3.846, 4.621, 21.757], [3.846, 1.208, 21.732], [5.41, 9.865, 18.692], [8.746, 4.814, 19.7], [0.949, 6.913, 13.975], [1.239, 7.769, 16.009], [9.3, 8.174, 23.423], [8.525, 8.131, 19.511], [2.942, 4.676, 23.6], [2.779, 4.635, 19.919], [2.756, 1.157, 19.856], [4.567, 8.195, 19.613], [9.82, 9.688, 19.78], [7.621, 3.007, 20.04], [1.282, 6.165, 19.985], [9.777, 6.594, 14.964], [0.574, 1.174, 24.497], [1.331, 10.121, 19.798], [7.114, 3.496, 16.407], [2.804, 8.193, 13.643], [9.83, 6.663, 19.976], [1.613, 2.921, 23.648], [0.573, 8.169, 24.495], [4.994, 4.552, 13.759], [10.231, 6.173, 16.828], [5.616, 4.512, 18.782], [6.335, 10.335, 16.792], [2.335, 2.902, 21.756], [8.391, 1.677, 16.0], [6.797, 8.08, 18.178], [7.648, 8.625, 14.488], [1.44, 2.492, 17.518], [8.764, 5.245, 17.807], [8.391, 7.187, 12.487], [2.768, 7.863, 17.545], [7.35, 10.491, 11.724], [6.735, 1.516, 14.732], [1.557, 10.252, 15.031], [4.136, 6.514, 13.058], [4.91, 1.972, 16.665], [3.156, 3.589, 13.367], [0.326, 9.444, 16.282], [7.738, 8.773, 16.426], [10.29, 2.244, 15.183], [2.964, 0.837, 16.311], [1.411, 6.223, 18.04], [6.11, 9.155, 11.722], [4.412, 6.735, 17.238], [2.455, 5.593, 13.898]]}, "run_times": ["melt and quench of 2 cells with the learned potential PET-MAD, 64 runs (165 atoms): 2,012 to 5,506 s each on 4 vCPUs (AMD EPYC, Intel Xeon).", "r²SCAN relaxation, 127 runs (165 atoms): 102 to 1,129 s each on 16 vCPUs (AMD EPYC, Intel Xeon).", "HSE06 single point, 4 runs (165 atoms): 474 to 1,427 s each on 16 vCPUs (AMD EPYC, Intel Xeon)."]}